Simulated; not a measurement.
{"step": "Ru(dmbd)(CO)3* → Ru(CH3C(CH)C(CH2)CH3)(CO)3* + H*", "covered_by": "dmbd*, 1 in the cell, or 0.6 a nm²", "abbreviations": {"dmbd": "2,3-dimethylbutadiene, C6H10"}, "face": "Ru(0001)", "about": "Part of a network of reactions for the thermal atomic layer deposition of Ru on itself. The slab was cut from the crystal at rev-vdW-DF2's lattice (a = 2.711, c = 4.276 Å), and is 6.4 Å thick, with its lowest 50% of atoms held. In rev-vdW-DF2's tests of this slab with Cl, CO and an adatom, a finer k-mesh than the energies' moved an energy of adsorption by up to 0.01 eV (0.5%), a wider cell (where the site was the same) by 0.01 eV (0.6%), and more held layers by 0.07 eV (3.3%), where the percentages are of those energies' mean size.", "method": "Plane-wave PAW DFT in our DFT code. rev-vdW-DF2 made the structures and vibrations, from starts that learned potentials proposed, and r²SCAN+rVV10, optB88-vdW and RPBE are single points on those structures. optB88-vdW is close kin to rev-vdW-DF2, so their agreement shows little. RPBE has no dispersion, so it binds large fragments too weakly, to the slab and to each other. A star marks what is adsorbed. Energies are electronic, with no zero-point energy unless they say so. PET-MAD ran with D3 dispersion. The slab is Ru100, with its lowest 50 atoms held, in a cell of 1.59 nm² by 25 Å, with a dipole correction. Its k-mesh is 2×2 shifted for structures and 3×3 shifted for energies, which are extrapolated from a Gaussian smearing of 0.2 eV. Each energy had a search for lower electronic states. rev-vdW-DF2's also tested for a magnet, and the other methods have spin only where it found one. In a bond or a structure the slab's atoms are marked (s) and the layer's (l), and z is from the slab's highest atom under the layer alone. Atoms count as bonded within 1.22 times the sum of their covalent radii plus 0.1 Å, and hollows of different stacking aren't told apart. Wavenumbers are with the slab held still, so by the reduced mass the stretch of a bond to one of its atoms is too low, by up to about half where that atom is much the lighter. The layer is held still too, so the stretch of a heavy atom's bond to one of its light atoms can be several times too low. The layer's copies are spectators, and whatever the equation names is added to them. Every structure has that same count, which stay whole on the slab but are arranged anew, and its energy is taken against the layer alone, as its own search arranged it, which needn't be the lowest way. What is added can squeeze the spectators into the rest of a small cell, which can cost more than on a wide face at this coverage. Only a metal atom that is added, bare or in a complex, may bond to spectators, and not if one of its ligands is their like. Any other bond to one counts as another species, and so as another step. Whether such a layer would form, or last at a process's temperature, isn't tested here. Each reactant and product is at its lowest found, in a cell of its own with the whole layer. But Ru(dmbd)(CO)3* was sought by landing the free molecule, so a lower form may lie behind a barrier. A path may pass through such a form, and the values still count from the given one.", "the_layer_alone_in_rev-vdW-DF2": {"copies_by_their_bonds": {"C to 1 Ru (×3); C to 3 Ru": 1}}, "search": "The learned potential PET-MAD began 18 scans and 40 guesses with the bonds half made, tried tops in 80 further arrangements of the spectators, and refined the lowest. DFT tried 1 of its lowest paths, and a lower one may exist. Moves between sites, of the spectators too, are taken to be faster than the step.", "known_errors": ["Against 15 barriers of small molecules on Ru, Rh, Ir and NiAl, derived from measurements (three are those of functionals that match molecular beams, one of them RPBE), the mean absolute error was 0.41 eV (46% of the mean size) in rev-vdW-DF2, 0.50 (55%) in r²SCAN+rVV10, 0.35 (39%) in optB88-vdW and 0.16 (18%) in RPBE. On average rev-vdW-DF2 put the 7 from the gas 0.56 eV (77%) too low, the 5 splittings on the surface 0.29 eV (31%) too low and the 3 recombinations 0.28 eV (22%) too high. In rev-vdW-DF2, 29 differences between them of over 0.2 eV (0.87 on average) were 58% off, and 86% had the right sign. So rev-vdW-DF2 missed our pass mark (0.2 eV and 25%, with differences under 50% off and 85% right in sign). RPBE met it. Trends between faces are barely tested. No measured case had a halogen, a precursor or a large ligand, or was on Mo or a silicide.", "In all 26 whole reactions that were checked against tabulated enthalpies (of metal halides, carbonyls and RuO₄), all four methods put the way from the gaseous precursor to the film too far uphill, by a mean 1.6 to 1.9 eV a molecule (47% to 57% of the mean size). Their spread doesn't show this error, and how it's shared among the steps is unknown.", "That check is of clean faces. Among spectators only two values were checked, water's binding among O on Ru and CO's barrier to burning among O on Rh (with 0.44 of a layer, against the measured 0.5), and the mean absolute error was 0.18 eV (20% of the mean size) in rev-vdW-DF2, 0.33 (37%) in r²SCAN+rVV10, 0.18 (21%) in optB88-vdW and 0.27 (30%) in RPBE. These are too few for a pass.", "A lower arrangement may exist. A fragment that is no step's reactant has seldom had such a start.", "Of 161 random states and tops on covered faces, a search twice as long from another seed found one lower by over 0.1 eV for 29 (18%), by 1.12 eV at most, and only a higher one for 25. It found one for 1 of the 2 that had none.", "In 14 random cases with no spin in the narrower cells, VASP's r²SCAN+rVV10 gave the saddles' heights over their two ends within 0.008 eV of this program's on average (1.0% of their mean size), and 0.04 eV at worst."], "outcome": "The top is a saddle that was converged on DFT's forces, with a negative curvature along its mode. DFT relaxations from its two sides gave the structures before and after it. Those could stop at 0.05 eV/Å, so either may be a shelf and no true minimum. It's the highest point of a path of several stages, not all of which DFT followed.", "top_above_the_free_molecule_eV": {"covered": {"rev-vdW-DF2": -3.72, "r²SCAN+rVV10": -4.44, "optB88-vdW": -3.51, "RPBE": -0.36, "range": "4.08 eV, 136% of their mean size (0.93 eV without RPBE)", "signs": "agree"}, "clean": {"rev-vdW-DF2": -3.49, "r²SCAN+rVV10": -4.22, "optB88-vdW": -3.22, "RPBE": -0.35}}, "rise_of_the_top_from_the_clean_face_eV": {"rev-vdW-DF2": -0.23, "r²SCAN+rVV10": -0.22, "optB88-vdW": -0.29, "RPBE": -0.01, "range": "0.28 eV, 149% of their mean size (0.07 eV without RPBE)", "signs": "too near zero to tell"}, "entrance": "PET-MAD pressed the molecule through the layer onto the slab and lifted it off in several ways, and DFT relaxed only the highest point of the lowest one or two, with the height of its centre held and springs that keep its bonds from stretching far, which can raise it. A point whose layer then moved by over 0.8 Å is passed over, so the easiest way in may be lower. It lay 4.8 Å from the slab, and at -0.26 eV against the free molecule in rev-vdW-DF2. So no clear barrier over the gas was seen, but the potential may hide one further in. The layer moved by up to 0.4 Å in that relaxation, so a point further in may lie higher.", "in_rev-vdW-DF2": {"apart": {}, "along_the_path": {"before": {"eV_against_the_top_on_the_structures_mesh": -0.26, "parting_C11–H12_Å": 1.15, "bonded": "Ru to 3 Ru; C to 1 Ru (×3); C to 3 Ru (×2); H to 1 Ru"}, "top": {"eV_against_the_top_on_the_structures_mesh": 0.0, "parting_C11–H12_Å": 1.56, "bonded": "Ru to 3 Ru; C to 1 Ru (×3); C to 3 Ru (×2); H to 1 Ru"}, "after": {"eV_against_the_top_on_the_structures_mesh": -0.62, "parting_C11–H12_Å": 3.01, "bonded": "Ru to 3 Ru; C to 1 Ru (×3); C to 3 Ru (×2); H to 3 Ru; H to 1 Ru"}}, "at_the_top": {"bonds_to_the_slab_Å": {"Ru1–Ru(s)": [2.57, 2.65, 2.77], "C10–Ru(s)": [2.31], "C11–Ru(s)": [2.09, 2.15, 2.34], "H12–Ru(s)": [1.68], "C18–Ru(s)": [2.04, 2.1, 2.1], "C20–Ru(s)": [2.06], "C22–Ru(s)": [1.97]}, "own_bonds_Å": {"Ru1–C2": 2.23, "C2–C5": 1.41, "C5–C6": 1.5, "C5–C10": 1.45, "C10–C11": 1.46, "C10–C14": 1.51, "Ru1–O19": 2.27, "C18–O19": 1.26, "Ru1–C20": 1.97, "C20–O21": 1.2, "Ru1–C22": 2.06, "C22–O23": 1.19}, "bader_charge_e": -1.44, "bader_charges_e": {"Ru1": 0.6, "C2": -0.16, "C5": -0.02, "C6": 0.01, "C10": -0.07, "C11": -0.35, "C14": -0.04, "C18": 0.36, "O19": -1.09, "C20": 0.67, "O21": -1.12, "C22": 0.69, "O23": -1.11}, "work_function_eV": {"the_layer_alone": 4.52, "with_it": 4.36}, "wavenumbers_cm-1": "839i 68 85 88 107 115 162 173 179 186 191 192 206 212 217 256 285 325 327 339 363 366 369 397 402 417 437 444 449 467 477 479 540 559 602 723 740 842 863 902 950 978 991 994 1058 1145 1218 1298 1324 1329 1341 1369 1384 1394 1418 1466 1478 1669 1732 1785 2554 2583 2774 2887 2941 3024 3043 3055 3113", "to_the_nearest_spectators_Å": ["H7–H(l) 2.15"], "structure_Å": "Ru1 0.00 0.00 2.13; C2 0.07 -1.41 3.86; H3 -0.64 -1.00 4.58; H4 1.12 -1.32 4.14; C5 -0.38 -2.49 3.07; C6 -1.80 -2.93 3.19; H7 -2.27 -3.09 2.20; H8 -2.41 -2.21 3.76; H9 -1.83 -3.91 3.70; C10 0.52 -3.25 2.23; C11 0.10 -4.45 1.49; H12 1.23 -5.52 1.66; H13 -0.79 -5.01 1.93; C14 2.00 -3.09 2.53; H15 2.25 -3.59 3.48; H16 2.32 -2.04 2.60; H17 2.64 -3.66 1.80; C18 2.59 0.23 1.30; O19 2.22 0.25 2.51; C20 -1.95 -0.14 1.98; O21 -2.93 -0.03 2.67; C22 -0.09 2.06 2.02; O23 -0.08 2.73 3.00; Ru(s) 1.21 -0.54 -0.07; Ru(s) -0.11 1.84 0.06; Ru(s) -1.49 -0.55 0.01; Ru(s) -0.07 -2.89 0.02; Ru(s) -1.47 -5.25 -0.04; Ru(s) 1.29 -5.30 0.00; Ru(s) 3.98 -0.53 0.01; Ru(s) 2.64 1.87 0.00; H(l) -4.36 -3.53 2.46"}}, "notes": ["In rev-vdW-DF2 the minimum just before the top lies 0.25 eV below the lowest state that the reactant's own search found, so no energy or rate is taken from that state."], "run_times": ["a search for a fragment's layers with the learned potential PET-MAD (212 atoms): 4,407 s on 16 vCPUs (AMD EPYC).", "anneals by molecular dynamics, and relaxations with a learned potential, and not DFT (116 atoms): 146 s on one shared H100.", "relaxations with a learned potential, and not DFT (116 atoms): 2 s on one shared H100.", "rev-vdW-DF2 relaxation of a slab in our DFT code, 5 runs (116 atoms): 194 to 334 s each on 16 vCPUs (AMD EPYC).", "rev-vdW-DF2 single point on a slab in our DFT code, with a search for lower electronic states, 3 runs (116 to 139 atoms): 61 to 1,277 s each on 16 vCPUs (AMD EPYC).", "a search for a fragment's poses with the learned potential PET-MAD (123 atoms): 978 s on 16 vCPUs (AMD EPYC).", "a search for a step's saddles with the learned potential PET-MAD, 2 runs (123 to 139 atoms): 1,520 to 2,988 s each on 16 vCPUs (AMD EPYC, Intel Xeon).", "a search for a fragment's poses among spectators with the learned potential PET-MAD (139 atoms): 2,014 s on 16 vCPUs (Intel Xeon).", "rev-vdW-DF2 search for a saddle and its ends in our DFT code, with the learned potential PET-MAD choosing the steps (139 atoms): 4,087 s on 16 vCPUs (AMD EPYC).", "r²SCAN+rVV10 single point on a slab in our DFT code, with a search for lower electronic states, 2 runs (116 to 139 atoms): 328 to 1,145 s each on 16 vCPUs (AMD EPYC, Intel Xeon).", "optB88-vdW single point on a slab in our DFT code, with a search for lower electronic states, 2 runs (116 to 139 atoms): 106 to 161 s each on 16 vCPUs (AMD EPYC, Intel Xeon).", "RPBE single point on a slab in our DFT code, with a search for lower electronic states, 2 runs (116 to 139 atoms): 72 to 319 s each on 16 vCPUs (AMD EPYC, Intel Xeon).", "rev-vdW-DF2 force constants of an adsorbate by finite differences in our DFT code, 4 runs (139 atoms): 1,232 to 3,553 s each on 16 vCPUs (AMD EPYC, Intel Xeon)."]}